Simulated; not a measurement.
{"formula": "MnSc2SnO6", "space_group": "R3", "property": "surface energy and band edges", "of": {"face": "(0 1 -1 2)", "terminations": ["2 O, with Mn at 0.30 Å beneath it as cut", "O, with O at 0.14 Å and 2 Sc at 0.42 Å beneath it as cut"]}, "method": {"name": "r²SCAN+U (U = 1.7 eV on Mn) on a slab, with HSE06 for the band edges that are marked so", "program": "dft", "known_error": "Magnets with a gap are untested, and on ten faces of other crystals ionisation energies were on average 0.8 eV too low in r²SCAN and 0.4 eV off in HSE06, and up to 1.7 and 1.1 too low. No slab in those tests had a U."}, "notes": ["The slab was started in the crystal's magnetic order, and no other was tried at the face.", "The band edges are the crystal's own, and leave out the face's states in the gap, which either side may hold.", "The moments are sizes, for each element's outermost atoms, however deep those lie. Each is within a sphere whose radius is about 0.4 of its atom's shortest bond, so a change in that bond at the face changes the value by that alone.", "The cut breaks 6.6 Sc–O (2.05 to 2.07 Å), 3.3 Mn–O (2.11 Å) and 3.3 Sn–O (2.04 Å) bonds per nm², for the two new faces together.", "The slab's two sides differ, so its energy and stress are their means, and any pair of numbers is in the order of the terminations.", "With a U, the d or f electrons at a face may have several states, and no other was sought.", "The slab is bare and stoichiometric. A learned potential (PET-OMat) chose its cut and starting positions, from which r²SCAN+U relaxed it, with its middle held. A reconstruction may have been missed.", "The values leave out spin–orbit coupling.", "The remaining notes are on the crystal's structure and ground state.", "In our tests on oxides of divalent Mn or Ni, the gap in r²SCAN with a U was mostly too narrow, by up to 1.8 eV.", "r²SCAN+U can choose the wrong magnetic order, or give one to a crystal that really has none."], "structure": {"cell": {"a": 5.352, "c": 14.373}, "sites": [["Mn", "3a", 0, 0, 0], ["Sc", "3a", 0, 0, 0.2164], ["Sc", "3a", 0, 0, 0.7188], ["Sn", "3a", 0, 0, 0.5111], ["O", "9b", 0.0044, 0.3122, 0.1152], ["O", "9b", 0.0486, 0.6811, 0.2781]], "relaxed_in": "r²SCAN+U (U = 1.7 eV on Mn)", "starting_structure": "a calculated one from the Alexandria database", "slab": {"atoms": 60, "thickness_A": 23.4, "surface_cell": {"a": 5.35, "b": 5.7, "gamma": 90.0}}}, "values": {"mean_surface_energy_J_per_m2": 1.33, "ionisation_energy_eV": [5.29, 4.7], "electron_affinity_eV": [2.58, 1.98], "ionisation_energy_hse06_eV": [5.81, 5.3], "electron_affinity_hse06_eV": [2.19, 1.67], "filled_surface_states_above_valence_top_eV": 0.51, "empty_surface_states_below_conduction_bottom_eV": 0.9, "mean_tensile_surface_stress_averaged_over_directions_N_per_m": 0.2, "outer_atoms_move_out_from_slab_middle_A": [{"O": -0.08}, {"O": -0.12}], "moment_within_spheres_of_topmost_atoms_μB": [{"Mn": 4.06}, {"Mn": 4.15}], "their_moment_within_spheres_in_the_crystal_μB": [{"Mn": 4.18}, {"Mn": 4.18}]}, "ground_state": {"method": "r²SCAN+U", "program": "dft", "energy_above_hull_meV_per_atom": 35, "magnetic_order": "antiferromagnetic"}, "run_times": {"this_property": ["The learned potential PET-OMat, first guess at the structure, which DFT may not use (20 atoms): 15 s on 4 vCPUs (AMD EPYC).", "The learned potential PET-OMat, screening and relaxations of candidate slabs, 5 runs: from 59 s (at most 96 atoms, 1 face) to 5.3 min (at most 200 atoms, 6 faces) on 16 vCPUs, summing to 13 min.", "r²SCAN+U single point, 19 runs (spin-polarised): from 16 s (20 atoms, 60 k-points) to 26 min (100 atoms, 60 k-points, cell with vacuum) on 16 vCPUs, summing to 71 min.", "r²SCAN+U single point (100 atoms, 66 k-points, spin-polarised, cell with vacuum): 7.8 min on 32 vCPUs (AMD EPYC).", "r²SCAN+U relaxation in a fixed cell, 4 runs (9 k-points, spin-polarised, cell with vacuum): from 41 s (40 atoms, 5 steps) to 76 s (60 atoms, 6 steps) on 16 vCPUs, summing to 3.7 min.", "r²SCAN+U single point with band energies, 3 runs (spin-polarised): from 9 s (20 atoms, 36 k-points, bands at 1 k-point) to 2.7 min (60 atoms, 16 k-points, bands at 38 k-points, cell with vacuum) on 16 vCPUs (AMD EPYC), summing to 5.3 min.", "HSE06 single point with band energies (20 atoms, 36 k-points, bands at 2 k-points, spin-polarised): 71 s on 16 vCPUs (AMD EPYC).", "HSE06 single point, 2 runs (40 atoms, spin-polarised, cell with vacuum): 1.8 min (9 k-points) and 2.4 min (6 k-points) on 16 vCPUs (AMD EPYC).", "Together these used 30 vCPU-hours.", "These runs were for 5 cuts of its faces together."]}}